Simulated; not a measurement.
{"formula": "TlIn4Br5", "space_group": "Immm", "property": "Bader charges", "method": {"name": "r²SCAN+rVV10, with Bader's analysis of the density", "program": "our DFT code", "known_error": "In our tests on over 100 crystals, our DFT code's and VASP's mean charges of an element differed by 0.01 e in the median, and by about 0.3 e at most, in perchlorates, where our DFT code's match a calculation with all the electrons."}, "notes": ["A Bader charge is not an oxidation state: in a salt it's usually smaller, and in an alloy it also counts how the atoms share the space.", "Our own script averages the atoms' charges, and gives any maximum of the density on a bond between two like atoms of a non-metal or metalloid to those atoms.", "The values leave out spin–orbit coupling.", "The remaining notes are on the crystal's structure and ground state.", "Without spin–orbit coupling, the gap in r²SCAN+rVV10 of a halide of Tl or Pb is typically about 10% too narrow."], "structure": {"cell": {"a": 4.644, "b": 6.562, "c": 23.172}, "sites": [["Tl", "2a", 0, 0, 0], ["In", "4i", 0, 0, 0.2008], ["In", "4i", 0, 0, 0.4002], ["Br", "2d", 0.5, 0, 0.5], ["Br", "4j", 0.5, 0, 0.1013], ["Br", "4j", 0.5, 0, 0.3006]], "relaxed_in": "r²SCAN+rVV10", "starting_structure": "a calculated one from the Alexandria database"}, "values": {"mean_charges_e": {"Tl": 0.67, "In": 0.72, "Br": -0.71}, "mean_basin_volumes_Å3": {"Tl": 32.6, "In": 31.5, "Br": 38.9}}, "ground_state": {"method": "r²SCAN+rVV10", "program": "our DFT code", "energy_above_hull_meV_per_atom": 68, "magnetic_order": "none"}, "run_times": {"this_property": ["Our DFT code, r²SCAN+rVV10 single point with Bader charges (10 atoms, 120 k-points): 40 s on 4 vCPUs (Intel Xeon)."]}}